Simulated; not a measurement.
{"formula": "TaPt9In2", "space_group": "P4/mmm", "property": "vacancy", "of": {"defect": "In vacancy", "ends_as": "Ta on In's site beside a vacancy of Ta", "charge": 0}, "method": {"name": "r²SCAN supercell, relaxed in a fixed cell", "program": "dft", "known_error": "In 25 pure metals the vacancy's energy was 0.3 eV from the measured one on average and up to 1.1 eV off; no alloy or metallic compound was checked, and of magnetic compounds only two oxides, whose O vacancies were 0.3 and 0.9 eV too high."}, "notes": ["It is in a supercell of 96 atoms that repeats every 11.3 Å.", "In the compound the chemical potential of In is at most its element's, and wherever it is lower, the vacancy costs less by as much.", "The values leave out spin–orbit coupling."], "structure": {"cell": {"a": 4.004, "c": 11.969}, "sites": [["Ta", "1a", 0, 0, 0], ["Pt", "1c", 0.5, 0.5, 0], ["Pt", "2e", 0, 0.5, 0.5], ["Pt", "2h", 0.5, 0.5, 0.3295], ["Pt", "4i", 0, 0.5, 0.158], ["In", "2g", 0, 0, 0.335]], "relaxed_in": "r²SCAN", "starting_structure": "a calculated one from the Alexandria database"}, "values": {"formation_energy_with_its_atom_put_in_its_element_eV": 2.25, "the_same_with_no_atom_moved_eV": 3.07, "element_as": "tetragonal In (space group I4/mmm)", "change_of_net_moment_muB": 0.0}, "ground_state": {"method": "r²SCAN", "program": "dft", "energy_above_hull_meV_per_atom": 0, "magnetic_order": "none"}, "notes_on_the_results": {"notes": ["Relaxing moves the nearest atoms: 12 Pt by 0.07 Å inwards on average. One Ta atom moves into the empty site and leaves its own, so the defect is an antisite beside a vacancy of Ta. The distances that shorten by 0.4 Å or more, to under 3.6 Å, are 4 Pt–Ta from 6.31 to 2.74 Å and 4 Pt–Ta from 4.86 to 2.76 Å.", "A learned potential (PET-OMat) gave DFT its first guess, and found no other low minimum by pushing the atoms around this vacancy. The potential also relaxed nearby atoms of other elements into the empty site. Only its lowest result was a further starting structure for DFT, with one Ta moved in from 4.0 Å away. That led to the lowest form. A form with the site still empty could persist behind a barrier, which wasn't calculated. Such a search can miss a still lower form. Also relaxed: the same site from its first guess, 0.56 eV higher (its largest move is Pt's 0.10 Å)."]}, "run_times": {"this_property": ["The learned potential PET-OMat, relaxations of a supercell with a vacancy (95 atoms, 1 defect position): 40 s on 16 vCPUs (AMD EPYC).", "r²SCAN relaxation in a fixed cell (95 atoms, 3×3×3 k-mesh, 4 steps): 80 s on 16 vCPUs (AMD EPYC).", "r²SCAN single point, 5 runs: from 13 s (12 atoms, 1,000 k-points) to 3.9 min (95 atoms, 5×5×5 k-mesh) on 16 vCPUs (AMD EPYC), summing to 11 min.", "r²SCAN single point (12 atoms, 216 k-points): 12 s on 4 vCPUs (AMD EPYC).", "r²SCAN relaxation in a fixed cell, 2 runs (3×3×3 k-mesh): 6.4 min (96 atoms, 4 steps) and 8.3 min (95 atoms, 5 steps) on 16 vCPUs (Intel Xeon).", "r²SCAN single point, 3 runs (95 atoms): from 3.0 min (3×3×3 k-mesh, spin-polarised) to 16 min (5×5×5 k-mesh) on 16 vCPUs (Intel Xeon), summing to 22 min.", "Together these used 13 vCPU-hours.", "Its runs, timed or not, include those on the perfect crystal, but not any shared ones behind its element's energy.", "Besides those, the learned potential PET-OMat, relaxations with an atom of another element moved into the empty site: 21 min on 16 vCPUs (AMD EPYC), for 64 vacancies at once."]}}